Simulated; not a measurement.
{"material": "amorphous SiO₂/largely crystalline HfO₂ with an oxide layer of 75% Eu and 25% Pr", "family": "dipole layers between amorphous silica and largely crystalline hafnia", "design": {"dopant": "Eu", "codopant": "Pr", "share": 25}, "added_cations_1e14_per_cm2": {"Eu": 5.44, "Pr": 1.81}, "method": "Learned potentials made this structure. NEP89 quenched the two films, and PET-MAD relaxed them, and then, with every mass set to 25 u, melted the middle of the stack at 5000 K, held it at 3200 K for 4.5 ps, cooled it to 1400 K in 9 ps and then to 100 K, and relaxed it. r²SCAN in VASP at 420 eV (PAW, Γ point, dipole correction) then relaxed it for up to 12 steps, towards 0.12 eV/Å. Atoms tagged 0 stayed where the potentials put them, and those tagged 2 moved as one body. A threshold shift is the vacuum step of a blank, which is the same stack with a layer of HfO₂, less this stack's. The learned potential is poor for open 4f shells, so it melted Y in place of Eu, and only the DFT relaxation tells the two apart. There Eu is trivalent, with its 4f electrons held in the core, so their levels are left out of the gap. The learned potential is poor for open 4f shells, so it melted La in place of Pr, and only the DFT relaxation tells the two apart. There Pr is trivalent, with its 4f electrons held in the core, so their levels are left out of the gap. Our DFT code has no PAW file of Eu, Gd or Yb with 4f in the core, so VASP calculated these cells. The undoped ones are our DFT code's.", "check_against_measurements": "This method missed its check: for six elements, differences between mean shifts were 0.32 V off, where 0.25 was allowed and predicting no change gives 0.44. That supports a large change's direction, and not its size. The other quantities are unchecked. No measured shift was compared for Eu. No measured shift was compared for Pr.", "limits": "There is no silicon channel, gate metal or fixed charge, and the layer was put at the interface by hand. The potentials have no explicit long-range electrostatics. PET-MAD's energies favour large dipoles more than r²SCAN's do, so it probably exaggerates differences between layers. The slab's free faces can set its gap. The melt's height is fixed by an assumed volume for each oxide, which the added thickness mostly repeats.", "note": "This is one small glass. Its step scatters from glass to glass by 0.6 to 1.2 V, depending on the layer, so only the mean of many is a prediction. A state's shares are of its weight inside VASP's PAW spheres, and another division would give other shares.", "caution": "Some of these results are doubtful; see the notes after them.", "zero_of_the_shifts": "The blank only adds HfO₂ to HfO₂, which should shift nothing, yet its vacuum step lies 0.26 ± 0.05 V from that of the stack with no layer, for an unknown cause. So the zero of these shifts is unsure by about that much, and those from the blank were mostly more negative than the measured ones.", "threshold_shift_of_all_cells_V": {"mean": -0.383, "standard_error": 0.066, "cells": 128, "mean_from_the_stack_with_no_layer": -0.118}, "r2SCAN": {"vacuum_step_hafnia_less_silica_eV": -0.15, "slab_gap_eV": 2.836, "highest_filled_state_shares": {"O": 0.95, "Si": 0.0, "Hf": 0.04, "Pr": 0.0, "Eu": 0.01}, "lowest_empty_state_shares": {"O": 0.58, "Si": 0.36, "Hf": 0.0, "Pr": 0.01, "Eu": 0.06}, "threshold_shift_V": -0.397, "largest_force_left_eV_per_angstrom": 0.224, "dopants": {"Eu": {"effective_coordination_number": 5.0, "oxygen_bond_angstrom": 2.271, "share_of_its_oxygens_on_Si": 0.59, "share_of_its_oxygens_on_Hf": 0.44}, "Pr": {"effective_coordination_number": 5.47, "oxygen_bond_angstrom": 2.456, "share_of_its_oxygens_on_Si": 0.6, "share_of_its_oxygens_on_Hf": 0.6}}, "Si_O_Si_bridges": 38, "oxygens_on_one_Si": 19, "O_O_bonds": 0}, "structure_from_the_learned_potentials": {"cell_angstrom": [10.5, 10.5, 29.0], "elements": "O O Si Si O O O O O Si O O O Si Si Si O O Si O Si O O Si O Si O Si O O O O O O O Si Si O Si O Si Si Si O O O Si Si O Si O O O O Si O O Si O O O O O O Si O O O O O Si O Hf O O O O Hf Hf Hf O O O O O Hf O Hf O Hf O O O O Hf Hf O O Hf O O O Hf Hf Hf O O O O Hf O O Hf O O Hf Hf O O O O O O O O Hf O Hf O O O O Hf O O O Hf Hf O Hf O O Hf O Pr O O O O Eu O Pr O Eu Eu O O O O Eu Eu O Eu O", "tags": "01011100010100111110101100111011011000000010000101000001101110110101001122121222111121212111222212121112122211222112112212211112111212212221121211111111111111111111", "positions_angstrom": [[4.548, 9.423, 6.113], [9.872, 3.53, 9.157], [1.286, 8.733, 8.722], [0.496, 2.416, 9.677], [4.915, 0.707, 16.176], [3.729, 0.134, 9.994], [8.358, 1.677, 8.283], [8.595, 7.397, 7.577], [8.01, 4.345, 7.388], [4.26, 6.437, 10.126], [7.079, 8.586, 5.624], [10.426, 1.464, 10.856], [4.397, 6.359, 8.5], [4.321, 5.8, 7.004], [3.005, 9.384, 10.779], [3.268, 0.968, 16.37], [8.694, 6.586, 10.193], [0.334, 4.373, 14.966], [9.616, 4.192, 13.904], [0.946, 1.65, 8.265], [9.411, 7.044, 8.918], [2.76, 8.645, 8.035], [5.951, 1.336, 9.532], [6.322, 1.524, 16.027], [8.089, 6.135, 5.397], [7.242, 4.876, 6.044], [6.321, 5.656, 15.139], [4.321, 1.566, 9.561], [2.531, 0.628, 14.979], [6.336, 0.711, 5.141], [3.688, 7.927, 10.504], [3.222, 5.266, 10.598], [6.229, 2.314, 7.181], [3.121, 2.592, 16.476], [2.858, 3.767, 12.778], [0.662, 1.818, 6.654], [0.393, 9.435, 6.047], [3.767, 2.085, 8.115], [6.037, 2.273, 5.583], [2.039, 2.406, 6.079], [8.977, 3.139, 7.852], [6.831, 1.205, 8.181], [9.522, 1.385, 12.236], [0.237, 0.528, 5.748], [6.647, 10.227, 7.56], [4.456, 2.57, 5.442], [3.451, 2.866, 6.698], [6.23, 8.681, 13.986], [1.895, 8.942, 5.606], [2.987, 3.773, 11.188], [9.952, 2.892, 6.57], [6.951, 3.549, 5.072], [3.434, 4.455, 6.98], [9.718, 8.455, 5.454], [8.378, 7.651, 5.989], [4.192, 2.665, 10.776], [1.73, 3.212, 10.313], [3.227, 8.516, 6.461], [7.165, 7.772, 12.974], [9.264, 5.478, 13.029], [7.996, 1.402, 11.763], [3.613, 6.975, 6.133], [1.236, 8.112, 14.692], [5.924, 3.137, 15.848], [6.135, 9.835, 6.063], [5.661, 6.139, 10.787], [0.512, 7.299, 8.899], [5.592, 9.982, 13.258], [0.296, 9.447, 7.66], [5.799, 5.492, 6.437], [6.694, 4.163, 14.798], [1.466, 9.363, 10.156], [1.583, 0.282, 22.399], [5.418, 9.036, 21.92], [4.255, 3.804, 20.312], [0.215, 0.286, 23.872], [6.656, 7.163, 20.303], [9.42, 2.032, 23.499], [1.582, 7.282, 22.398], [9.42, 9.03, 23.502], [1.756, 7.277, 20.323], [6.484, 3.826, 13.209], [7.076, 3.686, 20.339], [2.596, 0.099, 17.537], [5.463, 7.285, 23.878], [0.798, 7.91, 16.648], [8.275, 0.282, 23.927], [4.163, 5.815, 20.156], [2.695, 2.032, 22.115], [7.418, 5.45, 19.313], [5.506, 2.369, 18.47], [9.78, 9.542, 16.319], [0.216, 7.285, 23.872], [8.275, 3.783, 23.926], [4.167, 9.031, 23.503], [6.832, 7.282, 22.404], [7.172, 1.303, 14.658], [0.168, 5.538, 21.914], [0.864, 2.043, 19.262], [7.943, 2.033, 22.116], [9.378, 1.057, 19.513], [6.593, 0.494, 20.214], [3.95, 3.818, 17.954], [1.582, 3.782, 22.398], [2.672, 9.079, 18.931], [8.274, 7.281, 23.928], [5.463, 0.284, 23.876], [7.944, 5.533, 22.115], [2.79, 8.024, 17.149], [4.516, 1.763, 20.066], [7.946, 9.032, 22.116], [5.464, 3.784, 23.878], [4.167, 5.532, 23.504], [3.659, 5.072, 16.304], [5.352, 5.362, 18.537], [4.168, 2.031, 23.505], [8.016, 8.4, 17.028], [4.223, 7.781, 19.488], [0.168, 9.037, 21.915], [5.417, 5.537, 21.92], [9.352, 5.808, 19.356], [0.215, 3.784, 23.87], [3.022, 3.783, 23.926], [2.81, 9.67, 12.3], [4.933, 7.976, 14.709], [7.576, 2.121, 19.031], [0.981, 3.783, 20.239], [6.832, 0.281, 22.404], [1.34, 0.156, 20.189], [6.036, 8.682, 17.626], [2.746, 5.21, 18.876], [3.023, 0.282, 23.926], [9.916, 9.653, 19.916], [0.168, 2.037, 21.913], [2.696, 9.033, 22.112], [8.07, 3.802, 18.061], [9.419, 5.532, 23.5], [6.831, 3.783, 22.404], [5.416, 2.038, 21.92], [0.817, 5.686, 19.548], [9.84, 2.752, 13.164], [3.022, 7.282, 23.925], [5.931, 9.022, 19.586], [2.695, 5.533, 22.113], [9.505, 8.329, 13.862], [8.376, 3.932, 15.038], [7.541, 6.49, 17.507], [9.416, 7.132, 15.896], [4.179, 10.274, 19.684], [6.187, 1.526, 12.712], [2.844, 2.269, 18.987], [9.6, 1.212, 15.727], [0.164, 2.421, 17.464], [3.119, 9.2, 14.267], [5.036, 6.774, 16.626], [9.832, 0.174, 13.282], [8.257, 9.015, 19.002], [7.479, 1.186, 17.152], [0.706, 6.072, 17.521], [7.282, 5.851, 12.027], [2.493, 3.96, 14.892], [7.372, 8.958, 15.153], [9.36, 5.11, 16.845], [0.545, 8.802, 18.549]]}, "structure_after_r2SCAN": {"cell_angstrom": [10.5, 10.5, 29.0], "elements": "O O Si Si O O O O O Si O O O Si Si Si O O Si O Si O O Si O Si O Si O O O O O O O Si Si O Si O Si Si Si O O O Si Si O Si O O O O Si O O Si O O O O O O Si O O O O O Si O Hf O O O O Hf Hf Hf O O O O O Hf O Hf O Hf O O O O Hf Hf O O Hf O O O Hf Hf Hf O O O O Hf O O Hf O O Hf Hf O O O O O O O O Hf O Hf O O O O Hf O O O Hf Hf O Hf O O Hf O Pr O O O O Eu O Pr O Eu Eu O O O O Eu Eu O Eu O", "tags": "01011100010100111110101100111011011000000010000101000001101110110101001122121222111121212111222212121112122211222112112212211112111212212221121211111111111111111111", "positions_angstrom": [[4.548, 9.423, 6.113], [9.909, 3.565, 9.118], [1.286, 8.733, 8.722], [0.587, 2.513, 9.633], [5.158, 1.231, 16.104], [3.688, 0.214, 9.954], [8.358, 1.677, 8.283], [8.595, 7.397, 7.577], [8.01, 4.345, 7.388], [4.303, 6.571, 10.116], [7.079, 8.586, 5.624], [10.614, 1.579, 10.848], [4.397, 6.359, 8.5], [4.321, 5.8, 7.004], [2.988, 9.479, 10.773], [3.515, 1.56, 16.261], [8.664, 6.762, 10.221], [0.61, 4.844, 14.744], [9.88, 4.635, 13.708], [0.946, 1.65, 8.265], [9.406, 7.105, 8.934], [2.76, 8.645, 8.035], [5.968, 1.349, 9.537], [6.576, 2.026, 15.93], [8.089, 6.135, 5.397], [7.242, 4.876, 6.044], [6.821, 6.15, 14.83], [4.339, 1.611, 9.555], [2.805, 1.217, 14.859], [6.336, 0.711, 5.141], [3.675, 8.039, 10.46], [3.282, 5.394, 10.582], [6.229, 2.314, 7.181], [3.465, 3.183, 16.356], [3.003, 3.87, 12.694], [0.662, 1.818, 6.654], [0.393, 9.435, 6.047], [3.767, 2.085, 8.115], [6.037, 2.273, 5.583], [2.039, 2.406, 6.079], [8.977, 3.139, 7.852], [6.831, 1.205, 8.181], [9.681, 1.778, 12.183], [0.237, 0.528, 5.748], [6.647, 10.227, 7.56], [4.456, 2.57, 5.442], [3.451, 2.866, 6.698], [6.542, 9.238, 13.859], [1.895, 8.942, 5.606], [3.064, 3.889, 11.11], [9.952, 2.892, 6.57], [6.951, 3.549, 5.072], [3.434, 4.455, 6.98], [9.718, 8.455, 5.454], [8.378, 7.651, 5.989], [4.272, 2.782, 10.7], [1.836, 3.35, 10.179], [3.227, 8.516, 6.461], [7.492, 8.454, 12.775], [9.481, 5.95, 12.915], [8.178, 1.808, 11.647], [3.613, 6.975, 6.133], [1.504, 8.603, 14.588], [6.23, 3.665, 15.806], [6.135, 9.835, 6.063], [5.707, 6.388, 10.8], [0.512, 7.299, 8.899], [5.738, 10.493, 13.217], [0.296, 9.447, 7.66], [5.799, 5.492, 6.437], [7.019, 4.577, 14.684], [1.449, 9.404, 10.143], [1.986, 0.889, 22.19], [5.821, 9.643, 21.711], [4.62, 4.403, 20.165], [0.618, 0.893, 23.663], [7.053, 7.765, 20.109], [9.824, 2.639, 23.291], [1.986, 7.889, 22.189], [9.824, 9.638, 23.293], [2.152, 7.871, 20.124], [6.656, 4.207, 13.136], [7.483, 4.282, 20.165], [2.786, 0.762, 17.448], [5.866, 7.892, 23.669], [1.118, 8.482, 16.523], [8.678, 0.889, 23.719], [4.547, 6.397, 19.983], [3.098, 2.639, 21.907], [7.797, 6.035, 19.131], [5.864, 2.94, 18.352], [10.087, 10.107, 16.203], [0.619, 7.892, 23.664], [8.678, 4.39, 23.718], [4.571, 9.638, 23.294], [7.235, 7.889, 22.196], [7.363, 1.795, 14.532], [0.571, 6.145, 21.706], [1.235, 2.647, 19.03], [8.346, 2.64, 21.907], [9.764, 1.667, 19.27], [6.98, 1.078, 20.038], [4.349, 4.4, 17.802], [1.986, 4.389, 22.19], [3.032, 9.669, 18.764], [8.678, 7.888, 23.72], [5.867, 0.891, 23.668], [8.347, 6.14, 21.906], [3.136, 8.731, 16.923], [4.836, 2.36, 19.914], [8.349, 9.639, 21.907], [5.867, 4.391, 23.67], [4.57, 6.139, 23.296], [4.109, 5.632, 16.142], [5.754, 5.891, 18.412], [4.571, 2.638, 23.296], [8.374, 8.996, 16.919], [4.606, 8.356, 19.259], [0.572, 9.644, 21.707], [5.82, 6.144, 21.712], [9.756, 6.289, 19.066], [0.618, 4.391, 23.662], [3.426, 4.39, 23.718], [2.835, 9.834, 12.278], [5.307, 8.385, 14.512], [7.921, 2.712, 18.873], [1.355, 4.374, 20.025], [7.236, 0.888, 22.196], [1.704, 0.772, 20.014], [6.423, 9.342, 17.478], [3.144, 5.804, 18.696], [3.426, 0.889, 23.718], [10.296, 10.276, 19.747], [0.571, 2.644, 21.705], [3.1, 9.64, 21.903], [8.314, 4.366, 17.857], [9.822, 6.139, 23.292], [7.235, 4.39, 22.196], [5.82, 2.645, 21.712], [1.23, 6.266, 19.338], [10.079, 3.225, 12.914], [3.425, 7.889, 23.717], [6.292, 9.624, 19.422], [3.098, 6.14, 21.905], [9.778, 8.83, 13.796], [8.685, 4.27, 14.869], [7.83, 7.086, 17.348], [9.748, 7.704, 15.837], [4.533, 10.867, 19.49], [6.288, 2.014, 12.52], [3.214, 2.892, 18.829], [9.796, 1.763, 15.576], [0.489, 3.124, 17.27], [3.453, 9.691, 14.285], [5.527, 7.32, 16.499], [9.971, 0.671, 13.333], [8.65, 9.596, 18.864], [7.78, 1.705, 17.018], [1.15, 6.637, 17.318], [7.329, 6.346, 12.184], [2.792, 4.522, 14.766], [7.687, 9.479, 15.032], [9.764, 5.58, 16.679], [0.91, 9.372, 18.417]]}, "notes_on_the_results": {"known_limit": "Where our DFT code holds a lanthanide's 4f shell in the core, it uses pslibrary's PAW files with an added f projector. That projector was set by agreement with VASP, so a repeat in VASP isn't wholly independent. "}, "run_times": ["melt and quench of 2 cells with the learned potential PET-MAD, 64 runs (164 atoms): 2,054 to 5,279 s each on 4 vCPUs (AMD EPYC, Intel Xeon).", "r²SCAN relaxation in VASP, 128 runs (164 atoms): 1,186 to 5,922 s each on 16 vCPUs (AMD EPYC, Intel Xeon).", "HSE06 single point in VASP, 4 runs (164 atoms): 1,214 to 2,394 s each on 16 vCPUs (AMD EPYC)."]}